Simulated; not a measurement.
{"formula": "HgGeBr4", "space_group": "C2/m", "property": "relaxed structure and formation energy", "method": {"name": "r²SCAN+rVV10", "program": "dft", "known_error": "On layered crystals in our tests, it missed measured formation enthalpies by 0.08 eV per atom and volumes by 1.9% on average. Its competing phases and elements may have used any of our builds. Put on one zero, their energies agreed within 0.13 meV per atom in nine of ten, but about one magnetic run in fifty ended in another state."}, "notes": ["A learned potential took the relaxation's first steps, and DFT finished it. No distortion of lower symmetry was looked for, except any that an order of spins or orbitals brings, so the crystal may be unstable against one.", "The values with spin–orbit coupling rest on a further run, with no atom moved. All the others leave it out.", "The hull is built from a list of measured and predicted phases of these elements, in the same method. Most of those were relaxed by a learned potential and then loosely by DFT, which in a few left the potential's cell as it was.", "A label such as Br1 counts that element's sites, in the structure's order.", "Our list of phases has no other structure of this formula, so none was compared.", "The gap of a halide in r²SCAN+rVV10 is typically 25 to 35% too narrow, by our tests."], "values": {"formation_energy_eV_per_atom": -0.526, "energy_above_hull_meV_per_atom": 59, "cohesive_energy_eV_per_atom": 2.31, "band_gap_eV": 1.55, "gap_is_direct": false, "least_direct_gap_eV": 2.33, "density_g_per_cm3": 5.61, "volume_Å3_per_atom": 29.26, "magnetic_order": "none", "formation_energy_with_spin_orbit_eV_per_atom": -0.519, "band_gap_with_spin_orbit_eV": 1.55, "least_direct_gap_with_spin_orbit_eV": 2.29, "dimensions_of_bonding": 2, "is_polar": false, "nearest_neighbours_Å": {"Ge–Br": 2.81, "Hg–Br": 2.82}, "neighbours": {"Hg": "6 Br (4 at 2.82 and 2 at 2.84 Å) [HgBr₆ octahedron]", "Ge": "6 Br (4 at 2.81 and 2 at 2.82 Å) [GeBr₆ octahedron]", "Br1": "2 Ge at 2.81 Å and 1 Hg at 2.84 Å", "Br2": "2 Hg at 2.82 Å and 1 Ge at 2.82 Å"}, "lowest_mixture_of_other_formulas": [{"formula": "GeBr3", "space_group": "C2/m", "share_of_atoms": 0.667, "formation_energy_eV_per_atom": -0.631, "structure_is_by_analogy": true}, {"formula": "HgBr", "space_group": "I4/mmm", "share_of_atoms": 0.333, "formation_energy_eV_per_atom": -0.492, "structure_is_from": "the Materials Project"}], "energy_above_that_mixture_meV_per_atom": 59}, "structure": {"cell": {"a": 14.347, "b": 4.011, "c": 6.94, "beta": 118.46}, "sites": [["Hg", "2a", 0, 0, 0], ["Ge", "2d", 0, 0.5, 0.5], ["Br", "4i", 0.1282, 0, 0.4635], ["Br", "4i", 0.3724, 0, 0.0401]], "relaxed_in": "r²SCAN+rVV10", "before_relaxation": {"source": "a calculated one from the Alexandria database", "space_group": "C2/m", "cell": {"a": 15.411, "b": 4.096, "c": 7.133, "beta": 116.47}, "sites": [["Hg", "2a", 0, 0, 0], ["Ge", "2d", 0, 0.5, 0.5], ["Br", "4i", 0.1165, 0, 0.4501], ["Br", "4i", 0.3842, 0, 0.0555]]}}, "notes_on_the_results": {"notes": ["Through its 6 Br, Hg shares edges with 2 Hg and 4 Ge. Through its 6 Br, Ge shares edges with 4 Hg and 2 Ge.", "The strongest bonds, judged by their lengths, form layers, and the shortest contact between those is Br–Br at 3.85 Å.", "The formation energy is relative to solid Hg, diamond Ge and solid Br₂.", "No moments survive from a start with parallel spins.", "The band gap is indirect, from a point near k = (0.03, 0.26, 0.18) to Γ. The least direct gap lies at a point near k = (0.17, 0.06, 0). Here k is in the reciprocal axes of the conventional cell."]}, "run_times": {"relaxation_and_ground_state": ["The learned potential PET-MAD, first guess at the structure, which DFT may not use (6 atoms): 10 s on 4 vCPUs (Intel Xeon).", "r²SCAN+rVV10 single point, 2 runs (6 atoms): 6 s (45 k-points) and 13 s (48 k-points, spin-polarised) on 4 vCPUs (Intel Xeon).", "r²SCAN+rVV10 relaxation (6 atoms, 48 k-points, 7 steps): 14 s on 4 vCPUs (Intel Xeon).", "r²SCAN+rVV10 relaxation (6 atoms, 243 k-points, 3 steps): 4 s on 16 vCPUs (AMD EPYC).", "r²SCAN+rVV10 single point with band energies, 4 runs (6 atoms, 48 k-points): from 8 s (bands at 30 k-points) to 13 s (bands at 105 k-points) on 4 vCPUs (Intel Xeon), summing to 41 s.", "r²SCAN+rVV10+SOC single point with band energies (6 atoms, 45 k-points, bands at 13 k-points): 10 s on 16 vCPUs (Intel Xeon).", "Together these used 9.3 vCPU-minutes."]}}